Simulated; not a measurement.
{"formula": "Sr3Al3Ge2SbO14", "space_group": "P321", "property": "point defect", "of": {"defect": "Yb on Sr's site"}, "method": {"name": "r²SCAN supercell at one k-point, searched from several starting structures in PBEsol, corrected for its size, and set against HSE06's band edges", "program": "VASP 6.6.1, with our DFT code for the band edges and the permittivity, and pydefect 0.10.1 for the correction", "known_error": "Levels of a 4f shell weren't checked against measurement, but in r²SCAN Eu's lay 1.1 and 2.9 eV nearer the valence band, in two crystals, than an empirical model of spectra puts them; formation energies were 0.5 eV off for Schottky and Frenkel pairs, nearly all in halides, and a like calculation of neutral oxygen vacancies was 0.8 eV off."}, "notes": ["Charges from +2 to −2 were calculated, in a supercell of 69 atoms whose images lie 9.7 Å apart. There, at one mean-value k-point, away from Γ, VASP relaxed 16 defect structures with PBEsol, and then, with r²SCAN, the best at each charge that the defect held. A relaxation stops, often at its first step in the second functional, once it is predicted to gain under 4 meV more in the first or 8 meV in the second, and that gain is counted. One that runs out of steps may have up to 50 meV left. The size correction (after Kumagai and Oba) uses a static permittivity of 9.5 to 12.5 by axis.", "An electron that might trap itself beside it wasn't sought. Only the nearest neighbours are listed, so longer bonds may be left out.", "The remaining notes are on the crystal's structure and ground state.", "The gap in r²SCAN is typically 20 to 30% too narrow, by our tests."], "caution": "Some of these results are doubtful; see the notes after them.", "structure": {"cell": {"a": 8.311, "c": 5.051}, "sites": [["Sr", "3e", 0.4259, 0, 0], ["Al", "3f", 0.7512, 0, 0.5], ["Ge", "2d", "1/3", "2/3", 0.4771], ["Sb", "1a", 0, 0, 0], ["O", "2d", "1/3", "2/3", 0.8167], ["O", "6g", 0.0968, 0.2195, 0.7633], ["O", "6g", 0.1586, 0.6998, 0.334]], "relaxed_in": "r²SCAN", "starting_structure": "a calculated one from the Materials Cloud three-dimensional crystals database, as copied in the data set Massive Atomic Diversity"}, "values": {"stable_charges": null, "transition_levels": null, "formation_energy_with_fermi_level_at_valence_band_top_eV": null, "formation_energy_with_fermi_level_in_mid_gap_eV": null}, "ground_state": {"method": "r²SCAN", "program": "our DFT code", "energy_above_hull_meV_per_atom": 0, "magnetic_order": "none"}, "notes_on_the_results": {"notes": ["The band edges are HSE06's, by our DFT code, 5.5 eV apart. Aligned by the mean electrostatic potential, HSE06's valence-band top lies 0.83 eV below r²SCAN's, and its conduction-band bottom 0.30 eV above r²SCAN's, whose gap is 4.34 eV with the supercell's settings. These values leave out spin–orbit coupling, which hardly changes the ground state's gap. Unless it is said below, a deep level stays put while those edges move, so its depth changes by that edge's shift.", "The defect's levels aren't settled, since at a charge of +2 and −1 a run didn't finish or didn't settle, and at a charge of −2 the whole cell rearranged. Started from the same rearrangement, the perfect supercell gains nothing that matters in PBEsol, so the rearrangement is the defect's own, and reaches too far for this cell.", "The study goes on without counting those runs of the defect, so none of the numbers below is settled. That leaves no calculated state at a charge of +2, −1 and −2, though one there may be stable. It may lie far lower, so any formation energy below may be far too high, and any charge beyond those that were calculated is a guess. As the Fermi level rises through the gap, the defect's charge goes from +1 to 0. (+1/0) lies 3.53 eV above the valence-band top and 1.93 eV below the conduction-band bottom.", "At a charge of 0, it has 8 O at 2.42 to 2.95 Å, where Sr had 8 O at 2.53 to 2.91 Å. At a charge of +1, with one unpaired electron and 93% of the atoms' spin on one Yb, it has 8 O at 2.32 to 2.94 Å, where Sr had 8 O at 2.53 to 2.91 Å.", "Formation energy, not settled: 0.37 eV with the Fermi level in mid-gap (−2.37 eV at the valence-band top and 1.17 eV at the conduction-band bottom), under the conditions of growth that favour the defect most, with chemical potentials, counted from the elements at 0 K, of −5.40 eV for Yb and −4.74 eV for Sr, in equilibrium with elemental Sb, solid Al₄Sb₂O₉ (structure by analogy), solid Yb₃Al₅O₁₂ from the Materials Project and solid Yb₂Ge₂O₇ from the Materials Project. Where the energy is below zero, the defect would form until it had moved the Fermi level.", "At a charge of 0 the defect can capture a hole from the valence-band top, which frees 3.53 eV. Its luminescence isn't settled, since its levels aren't, so these numbers are only for information. The atoms then move, by 2.3 amu^½ Å in mass-weighted distance, and give 0.78 eV to phonons, so the emission peaks at 2.75 eV. Of that relaxation, 0.39 eV is the correction for the cell's size, mostly for the ions' polarisation beyond it. The motion and its forces are only those within the cell. By the forces that set off that motion, the phonons' mean energy is 54 meV, and so the Huang–Rhys factor is 14. That makes the band 0.49 eV wide at half its height in the cold, and 0.55 eV at 300 K. The two states' parabolas cross 2.4 eV up, which is the classical barrier to capture without light. Any error in HSE06's gap passes into these energies.", "At a charge of +2, 0, −1 and −2 at least one starting structure didn't settle, or rearranged the whole cell, and is left out. Where Yb has a partly filled d or f shell, its levels are less sure, since r²SCAN misplaces such a shell. Spin–orbit coupling is left out, though it is strong in the f shell of Yb.", "These further numbers aren't settled. A state at a charge of −2 isn't counted, since the whole cell rearranged. If it is counted, then by r²SCAN's own states, at +2, +1, 0 and −2, (0/−2) lies 0.57 eV below the conduction-band bottom."]}, "run_times": {"this_property": ["Our DFT code, r²SCAN single point (23 atoms, 36 k-points): 21 s on 4 vCPUs (Intel Xeon Platinum 8259CL).", "Our DFT code, HSE06 single point with band energies (23 atoms, 36 k-points, bands at 2 k-points): 74 s on 16 vCPUs (AMD EPYC).", "Our DFT code, r²SCAN single point with band energies (23 atoms, 72 k-points, bands at 4 k-points): 18 s on 4 vCPUs (AMD EPYC).", "Our DFT code, r²SCAN DFPT Γ-point phonons, permittivity and Born charges with their ground state (23 atoms, 36 k-points, further k-points of its own for the field's response): 71 s on 16 vCPUs (AMD EPYC).", "pydefect, finite-size charge corrections, 13 runs: 2 to 3 s each on 4 vCPUs, summing to 32 s.", "Its runs, timed or not, include those on the perfect crystal, and any on an element, but not those behind its hull of competing phases."]}}